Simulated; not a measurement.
{"formula": "Sc3MoO7", "space_group": "C222_1", "property": "Bader charges", "method": {"name": "r²SCAN+U (U = 2.7 eV on Mo), with Bader's analysis of the density", "program": "our DFT code", "known_error": "In our tests on over 100 crystals, our DFT code's and VASP's mean charges of an element differed by 0.01 e in the median, and by about 0.3 e at most, in perchlorates, where our DFT code's match a calculation with all the electrons."}, "notes": ["Sites are numbered by element in the order of the structure's list, and are given only where an element's atoms differ by 0.05 e or more.", "A Bader charge is not an oxidation state: in a salt it's usually smaller, and in an alloy it also counts how the atoms share the space.", "Our own script averages the atoms' charges, and gives any maximum of the density on a bond between two like atoms of a non-metal or metalloid to those atoms.", "The remaining notes are on the crystal's structure and ground state.", "The gap in r²SCAN+U may be too narrow, but a U on Mo or W can also open a gap in a crystal that is really a metal.", "r²SCAN+U can choose the wrong magnetic order, or give one to a crystal that really has none.", "A U can give moments to a compound with one d electron that really has none, as it does the metal SrVO₃, and VO₂, whose ions really pair."], "caution": "The crystal's structure or ground state is in some doubt; see the notes after the results.", "values": {"mean_charges_e": {"Sc": 2.13, "Mo": 2.7, "O": -1.3}, "charges_of_unlike_sites_e": {"O1": -1.42, "O2": -1.27, "O3": -1.35, "O4": -1.23, "O5": -1.3}, "mean_basin_volumes_Å3": {"Sc": 8.7, "Mo": 9.3, "O": 12.9}}, "structure": {"cell": {"a": 7.177, "b": 9.969, "c": 7.013}, "sites": [["Sc", "4a", 0.0437, 0, 0], ["Sc", "8c", 0.2298, 0.2653, 0.7571], ["Mo", "4a", 0.5055, 0, 0], ["O", "4b", 0, 0.1299, 0.25], ["O", "4b", 0, 0.5872, 0.25], ["O", "4b", 0, 0.8596, 0.25], ["O", "8c", 0.188, 0.3685, 0.0436], ["O", "8c", 0.2114, 0.3763, 0.4702]], "relaxed_in": "r²SCAN+U (U = 2.7 eV on Mo)", "starting_structure": "a calculated one from the Alexandria database"}, "ground_state": {"method": "r²SCAN+U", "program": "our DFT code", "energy_above_hull_meV_per_atom": 78, "magnetic_order": "ferromagnetic", "kind_of_order_is_decided_in_this_method": false}, "notes_on_the_results": {"notes": ["The remaining notes are on the crystal's structure and ground state.", "The magnetic order is undecided, since the lowest states are too close to rank with confidence.", "The gap depends on the order: in r²SCAN+U and on the same k-points, another state, with opposed spins and no net moment, has a gap that is 0.27 eV wider."]}, "run_times": {"this_property": ["Our DFT code, r²SCAN+U single point with Bader charges (22 atoms, 6×6×6 k-mesh, spin-polarised): 46 s on 16 vCPUs (AMD EPYC)."]}}